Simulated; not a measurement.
{"formula": "La8Ge3Sb3", "space_group": "C2", "property": "Mössbauer parameters", "of": {"nucleus": "121Sb"}, "method": {"name": "r²SCAN+rVV10", "program": "dft", "known_error": "In our tests its isomer shifts missed 16 measured ones by 0.5 mm/s on average, and its quadrupole couplings missed 83 measured ones of various elements, three of them Sb's, by 10% in the median."}, "notes": ["The parameters are for atoms at rest. Velocities are for the γ ray of 37.13 keV. The coupling is eQVzz, for the ground level's tabulated quadrupole moment Q of −543 mb (Stone, IAEA, INDC(NDS)-0833, 2021). A site's number counts its element's sites in the structure's order.", "The hyperfine field rests on the calculated magnetic order, leaves out its orbital and dipolar parts, and isn't given as a value. At Sb in Pd₂MnSb it was 15% too large (Phys. Rev. C 13, OSTI 7362589).", "The isomer shift is against InSb, from the density at the nucleus by a straight line that is fitted to the measured shifts of 16 sites. In our tests that line put InSb itself at +0.47 mm/s, and not at zero. How well it ranks similar crystals hasn't been tested.", "Spin–orbit coupling is left out, which can move the gradients at and beside Sb. In our tests it moved some heavy elements' by next to nothing, and Bi's in Bi₂Se₃ by over half.", "The gradients are those of the magnetic state, whose order, uneven filling of the orbitals or slight distortion can give a site a gradient or an asymmetry that the structure's symmetry forbids.", "Where the asymmetry is near 1, the signs and Vzz's axis say little."], "caution": "Some of these results are doubtful; see the notes after them.", "structure": {"cell": {"a": 13.419, "b": 9.497, "c": 9.459, "beta": 134.26}, "sites": [["La", "4c", 0.0752, 0, 0.897], ["La", "4c", 0.076, 0.6286, 0.7679], ["La", "4c", 0.1697, 0.386, 0.2314], ["La", "4c", 0.185, 0.2421, 0.6268], ["Ge", "2a", 0, 0.6966, 0], ["Ge", "4c", 0.1232, 0.3138, 0.8737], ["Sb", "2b", 0, 0.933, 0.5], ["Sb", "4c", 0.2475, 0.5653, 0.6183]], "relaxed_in": "r²SCAN+rVV10", "starting_structure": "a guess, made by putting other elements into another crystal's structure, and relaxing or resizing it with learned potentials"}, "values": {"sites": {"Sb1": {"isomer_shift_mm_per_s": 1.22, "quadrupole_coupling_mm_per_s": 2.51, "Vzz_1e21_V_per_m2": 5.72, "asymmetry": 0.98, "contact_hyperfine_field_T": null}, "Sb2": {"isomer_shift_mm_per_s": 1.22, "quadrupole_coupling_mm_per_s": -2.91, "Vzz_1e21_V_per_m2": 6.64, "asymmetry": 0.48, "Vzz_axis": "at 79° to its shortest bond (to La)", "contact_hyperfine_field_T": null}}, "mean_isomer_shift_mm_per_s": 1.22}, "ground_state": {"method": "r²SCAN+rVV10", "program": "dft", "energy_above_hull_meV_per_atom": 9, "magnetic_order": "ferromagnetic", "kind_of_order_is_decided_in_this_method": false}, "notes_on_the_results": {"notes": ["At Sb1 the asymmetry is so near 1 that the quadrupole coupling and Vzz have no sign.", "At Sb1 the calculation gives a contact hyperfine field of −2.3 T, counted as positive along the crystal's net spin moment.", "At Sb2 the calculation gives a contact hyperfine field of −2.4 T, counted as positive along the crystal's net spin moment.", "By Löwdin's projections, Sb1's valence shell holds 1.51 s and 3.81 p electrons, of which the p orbital along the axis of Vzz holds 1.27 electrons, and the two across it 1.27 each on average; Sb2's valence shell holds 1.51 s and 3.80 p electrons, of which the p orbital along the axis of Vzz holds 1.26 electrons, and the two across it 1.27 each on average. These counts move charge from anions to cations, so they compare only between sites with like neighbours, and to about 0.03 electron. In our tests an imbalance of under 0.2 electron followed the gradient poorly. In a few test crystals an s electron was worth about −19 mm/s of shift, and a p electron +1.", "The remaining notes are on the crystal's structure and ground state.", "The magnetic order is undecided, since the lowest states are too close to rank with confidence. DFT often gives a metal weak moments that the real one lacks, so this one's may not be real."]}, "run_times": {"this_property": ["r²SCAN+rVV10 single point with electric field gradients, 2 runs (14 atoms, spin-polarised): 2.6 min (6×6×6 k-mesh) and 4.8 min (500 k-points) on 16 vCPUs (AMD EPYC).", "r²SCAN+rVV10 single point (14 atoms, 6×6×6 k-mesh, spin-polarised): 3.2 min on 16 vCPUs (AMD EPYC).", "Together these used 2.9 vCPU-hours."]}}